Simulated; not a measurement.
{"formula": "RbHgPuSe3", "space_group": "Cmcm", "property": "orbital make-up of the electronic states", "method": {"name": "r²SCAN+rVV10, with Löwdin's projections of the states", "program": "our DFT code", "known_error": "In our tests on 61 crystals, our DFT code and VASP agreed within 0.05 eV on a centre and 1 point on a share nine times in ten, but another choice of orbitals often changes a share by 10 to 60% of itself, and typically moves a centre by 0.1 eV, or by 0.3 for an early metal's d and 0.7 for a metal's p."}, "notes": ["Our DFT code projects the states on free atoms' orbitals, made orthogonal by Löwdin's method, and our own script averages over energy, so counts and shares are approximate.", "A shell's centre is the mean energy of the middle 80% of its filled states, over all its element's atoms, and its marks are the means around their 10% and 90% points. Its count includes its share of the bonds, so a formally empty shell has one too.", "Energies are from the valence-band top, and states are counted down to −12 eV, or −17 for Rb 4p, Hg 5d, Pu 6d and Se 4p. A shell may have gaps between its marks, so its centre is a mean and needn't be a level. Weight in a distant band can pull a mark far out, and the centre too.", "In reality the 5f states of Pu are much changed by spin–orbit coupling and by correlation, which are left out, so their figures are only a rough guide.", "The shares of the highest filled and the lowest empty state are means over any states that are degenerate with them. Those within 0.3 eV can differ, since a flatter band nearby can outweigh that state.", "The rest of the states lies in shells that aren't named, such as most elements' outer s, or in no orbital, as between the atoms. Most metals' empty p shells aren't projected on, so their neighbours' counts and shares take in part of that weight.", "The d shell of Pu is wide enough to take in part of the neighbours' states, so its weight in the filled states can be too high.", "These states are calculated without spin–orbit coupling, which would split Hg 5d, Rb 4p and Se 4p.", "The remaining notes are on the crystal's structure and ground state.", "A partly filled 5f shell has several states in r²SCAN, and a calculation can end in one that is up to 0.1 eV per atom above the lowest, with another gap and another ranking of the magnetic orders.", "r²SCAN puts the filled 5f levels of plutonium too high and the empty ones too low, so the real gap may be much wider than r²SCAN's.", "r²SCAN+rVV10 can choose the wrong magnetic order, or give one to a crystal that really has none."], "caution": "The crystal's structure or ground state is in some doubt; see the notes after the results.", "structure": {"cell": {"a": 4.302, "b": 15.035, "c": 11.153}, "sites": [["Rb", "4c", 0, 0.2543, 0.25], ["Hg", "4c", 0, 0.5461, 0.25], ["Pu", "4a", 0, 0, 0], ["Se", "4c", 0, 0.9319, 0.25], ["Se", "8f", 0, 0.37, 0.5465]], "relaxed_in": "r²SCAN+rVV10", "starting_structure": "a calculated one from the Alexandria database"}, "values": {"filled_shells": {"Rb 4p": {"electrons_per_atom": 6.0, "centre_eV": -11.52, "lower_mark_eV": -11.6, "upper_mark_eV": -11.4}, "Hg 5d": {"electrons_per_atom": 9.9, "centre_eV": -7.66, "lower_mark_eV": -7.8, "upper_mark_eV": -6.8}, "Pu 6d": {"electrons_per_atom": 2.1, "centre_eV": null, "lower_mark_eV": null, "upper_mark_eV": -2.1}, "Pu 5f": {"electrons_per_atom": 5.4, "centre_eV": -0.77, "lower_mark_eV": -2.0, "upper_mark_eV": -0.2}, "Se 4p": {"electrons_per_atom": 4.7, "centre_eV": -2.63, "lower_mark_eV": -4.9, "upper_mark_eV": -1.5}}, "shares_within_0.3_eV_of_the_valence_band_top_percent": {"Pu 5f": 94, "Se 4p": 5, "the rest": 1}, "shares_within_0.3_eV_of_the_conduction_band_bottom_percent": {"Pu 5f": 87, "Se 4p": 8, "Pu 6d": 2, "the rest": 3}, "shares_of_the_highest_filled_state_percent": {"Pu 5f": 60, "Se 4p": 37, "Hg 5d": 1, "the rest": 2}, "shares_of_the_lowest_empty_state_percent": {"Pu 5f": 92, "Se 4p": 4, "the rest": 3}, "other_spins_edge_below_the_valence_band_top_eV": 1.16, "other_spins_edge_above_the_conduction_band_bottom_eV": 0.14, "top_and_bottom_have_opposite_spins": false}, "ground_state": {"method": "r²SCAN+rVV10", "program": "our DFT code", "energy_above_hull_meV_per_atom": 0, "magnetic_order": "ferromagnetic", "kind_of_order_is_decided_in_this_method": false}, "notes_on_the_results": {"notes": ["Part of Pu 6d lies far down, among the s bands, which pull its lower mark down to −13.1 eV, and can pull its centre too, which comes out at −4.88 eV, so neither is given as a value.", "The highest energy at which Rb 4p holds most of the states is −11.39 eV, and the next band begins 3.50 eV above that.", "The remaining notes are on the crystal's structure and ground state.", "The ground state's moments on plutonium are the spins alone, without the orbital moments that spin–orbit coupling brings. The real moments on plutonium, and their order, may be quite different, or they may vanish.", "The magnetic order is undecided, since the lowest states are too close to rank with confidence.", "The gap depends on the order: in r²SCAN+rVV10 and on the same k-points, another state, with opposed spins and no net moment, has a gap that is 0.05 eV wider."]}, "run_times": {"this_property": ["Our DFT code, r²SCAN+rVV10 single point with density of states (12 atoms, 147 k-points, 980-point k-mesh for the density of states, spin-polarised): 3.1 min on 16 vCPUs (Intel Xeon)."]}}